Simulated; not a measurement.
{"formula": "C15H9NO4S", "space_group": "P-1", "property": "relaxed structure and formation energy", "method": {"name": "r²SCAN+rVV10", "program": "dft", "known_error": "On molecular and organic crystals with hydrogen in our tests, none with a Hubbard U, it put 14 formation energies 0.1 eV per atom below their measured enthalpies, and made volumes 5% too small, on average. Its competing phases and elements may have used any of our builds. Put on one zero, their energies agreed within 0.13 meV per atom in nine of ten, but about one magnetic run in fifty ended in another state."}, "notes": ["The hull is built from a list of measured and predicted phases of these elements, in the same method. Most of those were relaxed by a learned potential and then loosely by DFT, which in a few left the potential's cell as it was.", "The formation energy leaves out zero-point energy, which matters with so much hydrogen, and in our tests those of compounds rich in N–H bonds lay 0.06 to 0.19 eV per atom below their measured enthalpies.", "The cohesive energy is relative to free atoms, and not to free molecules.", "An organic compound can lie far above the hull and still keep, since its bonds change only over high barriers.", "The groups are judged by their atoms' distances, and leave out bonds to metals.", "A label such as C1 counts that element's sites, in the structure's order.", "The formation energy is relative to graphite, H₂ molecules, O₂ molecules, N₂ molecules and orthorhombic S₈.", "Our list of phases has no other structure of this formula, so none was compared.", "In a crystal of molecules, the gap in r²SCAN+rVV10 was typically 35 to 45% narrower than by G₀W₀ in our tests."], "structure": {"cell": {"a": 6.024, "b": 7.822, "c": 14.332, "alpha": 100.27, "beta": 93.2, "gamma": 111.66}, "sites": [["C", "2i", -0.0038, 0.0509, 0.2069], ["C", "2i", 0.0508, 0.2576, 0.6212], ["C", "2i", 0.0403, 0.8929, 0.2344], ["C", "2i", 0.0568, 0.2802, 0.1065], ["C", "2i", 0.1042, 0.6541, 0.85], ["C", "2i", 0.1089, 0.1337, 0.1337], ["C", "2i", 0.1308, 0.2199, 0.7062], ["C", "2i", 0.1638, 0.8786, 0.749], ["C", "2i", 0.214, 0.7347, 0.777], ["C", "2i", 0.1961, 0.8539, 0.4286], ["C", "2i", 0.2119, 0.3888, 0.5776], ["C", "2i", 0.353, 0.1888, 0.0128], ["C", "2i", 0.3747, 0.3058, 0.7428], ["C", "2i", 0.4532, 0.4768, 0.6159], ["C", "2i", 0.4646, 0.5682, 0.3031], ["H", "2i", 0.1407, 0.5404, 0.8717], ["H", "2i", 0.1465, 0.4188, 0.5131], ["H", "2i", 0.2523, 0.9399, 0.6924], ["H", "2i", 0.2749, 0.5055, 0.2751], ["H", "2i", 0.3405, 0.6855, 0.7423], ["H", "2i", 0.3287, 0.9836, 0.0903], ["H", "2i", 0.4401, 0.2737, 0.8069], ["H", "2i", 0.4229, 0.4198, 0.4174], ["H", "2i", 0.4321, 0.8667, 0.5286], ["O", "2i", 0.1974, 0.8418, 0.2048], ["O", "2i", 0.2663, 0.7789, 0.4935], ["O", "2i", 0.3193, 0.0087, 0.4126], ["O", "2i", 0.495, 0.1714, 0.9586], ["N", "2i", 0.2692, 0.0868, 0.0809], ["S", "2i", 0.2211, 0.3605, 0.0164]], "relaxed_in": "r²SCAN+rVV10", "before_relaxation": {"source": "a measured one from the Crystallography Open Database", "space_group": "P-1", "cell": {"a": 6.015, "b": 8.052, "c": 14.387, "alpha": 98.83, "beta": 94.21, "gamma": 108.65}, "sites": [["C", "2i", 0.0046, 0.0545, 0.2069], ["C", "2i", 0.0431, 0.2385, 0.6195], ["C", "2i", 0.0458, 0.8953, 0.2319], ["C", "2i", 0.0641, 0.283, 0.1107], ["C", "2i", 0.0887, 0.6477, 0.8435], ["C", "2i", 0.1142, 0.1359, 0.1348], ["C", "2i", 0.1192, 0.2093, 0.7078], ["C", "2i", 0.1487, 0.8721, 0.7471], ["C", "2i", 0.1947, 0.7268, 0.7719], ["C", "2i", 0.1977, 0.8654, 0.4306], ["C", "2i", 0.2008, 0.3567, 0.5741], ["C", "2i", 0.3516, 0.1896, 0.0148], ["C", "2i", 0.3556, 0.2948, 0.7466], ["C", "2i", 0.4327, 0.4424, 0.6146], ["C", "2i", 0.4895, 0.5922, 0.3], ["H", "2i", 0.125, 0.5338, 0.8632], ["H", "2i", 0.1412, 0.3815, 0.5066], ["H", "2i", 0.2332, 0.931, 0.6907], ["H", "2i", 0.306, 0.5299, 0.2698], ["H", "2i", 0.3148, 0.6741, 0.735], ["H", "2i", 0.3237, 0.9831, 0.0892], ["H", "2i", 0.4176, 0.2718, 0.8143], ["H", "2i", 0.4469, 0.4639, 0.4204], ["H", "2i", 0.452, 0.886, 0.5353], ["O", "2i", 0.1956, 0.8401, 0.2], ["O", "2i", 0.2677, 0.804, 0.5002], ["O", "2i", 0.3171, 0.0054, 0.4066], ["O", "2i", 0.4895, 0.1719, 0.9602], ["N", "2i", 0.2704, 0.087, 0.0807], ["S", "2i", 0.2229, 0.3604, 0.0211]]}}, "values": {"formation_energy_eV_per_atom": -0.248, "energy_above_hull_meV_per_atom": 210, "cohesive_energy_eV_per_atom": 5.45, "band_gap_eV": 2.45, "gap_is_direct": false, "least_direct_gap_eV": 2.57, "density_g_per_cm3": 1.62, "volume_Å3_per_atom": 10.2, "magnetic_order": "none", "covalent_groups_of_non_metals_per_formula_unit": {"C15H9NO4S": 1}, "dimensions_of_bonding": 0, "is_polar": false, "nearest_neighbours_Å": {"H–N": 1.02, "H–O": 1.02, "C–H": 1.08, "C–O": 1.21, "C–N": 1.37, "C–C": 1.38, "C–S": 1.74}, "neighbours": {"C1, C2 and C7": "3 C at 1.39 to 1.50 Å", "C3": "1 O at 1.23 Å and 2 C at 1.47 and 1.50 Å", "C4": "2 C at 1.38 and 1.41 Å (122° apart) and 1 S at 1.74 Å", "C5, C8, C9, C11, C13, C14 and C15": "1 H at 1.08 to 1.09 Å and 2 C at 1.38 to 1.40 Å (C–C–C 119 to 122°)", "C6": "1 N at 1.37 Å and 2 C at 1.41 Å", "C10": "2 O at 1.23 and 1.31 Å (124° apart) and 1 C at 1.48 Å", "C12": "1 O at 1.21 Å, 1 N at 1.37 Å (O–C–N 127°) and 1 S at 1.79 Å", "H1, H2, H3, H4, H5, H7 and H8": "1 C at 1.08 to 1.09 Å", "H6": "1 N at 1.02 Å, facing 1 O at 1.95 Å (N–H···O 147°)", "H9": "1 O at 1.02 Å, facing 1 O at 1.55 Å (O–H···O 176°)", "O1, O3 and O4": "1 C at 1.21 to 1.23 Å", "O2": "1 H at 1.02 Å and 1 C at 1.31 Å", "N": "1 H at 1.02 Å and 2 C at 1.37 Å (C–N–C 116°)", "S": "2 C at 1.74 and 1.79 Å (91° apart)"}, "lowest_mixture_of_other_formulas": [{"formula": "C", "share_of_atoms": 0.5}, {"formula": "H2O", "space_group": "R-3", "share_of_atoms": 0.25, "formation_energy_eV_per_atom": -1.067, "structure_is_from": "the Materials Project"}, {"formula": "(NH4)2SO4", "space_group": "Pna2_1", "share_of_atoms": 0.188, "formation_energy_eV_per_atom": -0.92, "structure_is_from": "the Materials Project"}, {"formula": "(NH4)2S5", "space_group": "P2_1/c", "share_of_atoms": 0.062, "formation_energy_eV_per_atom": -0.3, "structure_is_from": "the Materials Project"}], "energy_above_that_mixture_meV_per_atom": 210}, "measured": ["Measured at 293 K: a = 6.015 Å, b = 8.052 Å, c = 14.387 Å, α = 98.83°, β = 94.21° and γ = 108.65° (Lamiot et al., Acta Crystallographica C, 1995; COD 2003851). The relaxed volume is 5.4% smaller. In the measured cell, the relaxed fractional coordinates put every atom but H within 0.27 Å of its measured place, and every H within 0.34 Å. A measured place of H is often rough, above all where it was found with X-rays, which hardly see H and put it too near the atom that it is bonded to."], "notes_on_the_results": {"notes": ["DFT reaches this structure both by itself and after a learned potential has taken the relaxation's first steps. No distortion of lower symmetry was looked for, except any that an order of spins or orbitals brings, so the crystal may be unstable against one.", "Its volume ends 5% smaller than in the measured structure from which it began. The calculation leaves out thermal and zero-point expansion.", "The strongest bonds, judged by their lengths, form separate C₁₅H₉O₄NS groups, and the shortest contact between those is H–O at 1.55 Å. Between atoms other than H it is O–O at 2.56 Å.", "No moments survive from a start with parallel spins.", "The band gap is indirect, from the zone-boundary point k = (0, 0.5, −0.5) to the zone-boundary point k = (0.5, 0, 0). The least direct gap lies at the zone-boundary point k = (0.5, 0, 0). Here k is in the reciprocal axes of the conventional cell."]}, "run_times": {"relaxation_and_ground_state": ["The learned potential PET-MAD, first guess at the structure, which DFT may not use (60 atoms): 30 s on 4 vCPUs (Intel Xeon).", "r²SCAN+rVV10 single point, 2 runs (60 atoms, 18 k-points, spin-polarised): 13 to 14 s each on 16 vCPUs (AMD EPYC).", "r²SCAN+rVV10 relaxation, 5 runs (60 atoms): from 8 s (12 k-points, 2 steps) to 44 s (80 k-points, 2 steps) on 16 vCPUs, summing to 2.2 min.", "r²SCAN+rVV10 single point with band energies, 3 runs (60 atoms, 18 k-points): from 16 s (bands at 30 k-points) to 25 s (bands at 79 k-points) on 16 vCPUs (AMD EPYC), summing to 57 s.", "Together these used 60 vCPU-minutes."]}}